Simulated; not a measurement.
{"material": "amorphous Al₇₃Mg₂₇ oxide", "family": "amorphous high-κ oxides", "design": {"base": "Al", "second": "Mg", "second_percent": 27, "third": null, "third_percent": 0, "fourth": null, "fourth_percent": 0, "nitrogen": 0}, "nominal_atomic_percent": {"Al": 30.87, "Mg": 11.42, "O": 57.72}, "method": "One cell of this glass, which learned potentials quenched from the melt and DFT then relaxed. One cell's values scatter about the glass's. Springs kept the hot anions from pairing. So fast a quench leaves more disorder than a real glass has, and the composition may really crystallise or unmix. VASP then calculated the cells in r²SCAN+rVV10 at one k-point, without spin. A cell counts as relaxed if no force is over 0.15 eV/Å. A learned potential proposes how the ions follow a strain or a field, and directions in which it slides are pinned. That can leave one cell's modulus a fifth too high. The moduli are Voigt's averages, an upper bound. Neighbours are counted within 1.32 times the cation's usual distance to its three nearest anions, and their means are over the cations. The mean bond length averages each kind of bond's median. The formation energy is from the elements' crystals and molecules, whose runs had their own cutoff and k-meshes, with no correction. The electrons' responses are plain r²SCAN's. The spectrum is of independent electrons on a finer mesh, with the empty bands raised by HSE06's shift. Tauc's line is fitted where α is 30,000 to 200,000 per cm, and no gap is given where it ends well below the cells' lowest transitions. The index is at 633 nm, from ε∞ in a finite field, with that spectrum's dispersion.", "check_against_measurements": {"summary": "Against measurements on dense films and bulk glasses of oxides and oxynitrides, this method's mean error, and its root-mean-square error in a change, were: density 1% low and 5% (45 cases); Young's modulus 18% low and 21% (29 cases); index 1% high and 3% (34 cases); dielectric constant κ 3% low and 37% (76 cases); Tauc gap 13% low and 23% (31 cases, and 1 with no value). Over amorphous materials of all sorts, they were 1% high and 2% for 50 bond lengths, and 1% high and 13% for 53 coordination numbers. No formation energy or thermal conductivity was compared.", "properties": {"density": {"bar": "met", "least_change_taken_as_resolved": "12%"}, "Young's modulus": {"bar": "missed, with an error in a change of 21% (23% among films), against a bar of 11% and 64% for predicting no change", "least_change_taken_as_resolved": "26%"}, "refractive index": {"bar": "missed, with an error in a change of 4.1% among films, against a bar of 3.5% and 19% for predicting no change", "least_change_taken_as_resolved": "7%"}, "dielectric constant κ": {"bar": "missed, with an error in a change of 37% (45% among films), against a bar of 15% and 90% for predicting no change", "least_change_taken_as_resolved": "57%"}, "Tauc gap": {"bar": "missed, with an error in a change of 23%, against a bar of 9% and 39% for predicting no change", "least_change_taken_as_resolved": "26%"}, "mean bond length": {"bar": "missed, with an error in a change of 2.7% among films, against a bar of 2% and 22% for predicting no change", "least_change_taken_as_resolved": "4%"}, "mean coordination number": {"bar": "missed, with an error in a change of 13% (15% among films), against a bar of 10% and 69% for predicting no change", "least_change_taken_as_resolved": "17%"}}}, "atoms_in_the_cell": {"Al": 30, "Mg": 11, "O": 56}, "density_g_per_cm3": 3.01, "youngs_modulus_gpa": 137.476, "mean_coordination": 4.415, "mean_bond_length_angstrom": 1.855, "formation_energy_ev_per_atom": -3.137, "static_dielectric_constant": 8.486, "refractive_index": 1.661, "tauc_gap_ev": 5.079, "bulk_modulus_gpa": 108.853, "shear_modulus_gpa": 53.306, "electronic_dielectric_constant": 2.716, "hse06_gap_between_levels_at_gamma_ev": 4.918, "failures": [], "structure_from_the_learned_potential": {"cubic_cell_side_angstrom": 10.299, "positions_angstrom": {"Al": [[1.993, 8.062, 7.253], [3.029, 2.24, 3.785], [9.331, 8.501, 4.228], [4.141, 10.153, 7.113], [0.335, 3.634, 6.391], [5.907, 1.869, 3.139], [6.631, 8.546, 6.207], [9.289, 3.707, 1.706], [0.125, 0.928, 3.045], [8.722, 4.646, 9.116], [6.161, 3.023, 7.966], [6.495, 6.741, 8.975], [9.93, 1.769, 8.018], [2.862, 2.734, 7.255], [2.268, 8.091, 10.155], [9.109, 4.594, 4.497], [1.498, 8.467, 2.58], [5.059, 3.605, 5.403], [10.253, 9.863, 0.235], [2.685, 0.894, 9.738], [4.079, 9.82, 1.726], [4.311, 4.571, 9.68], [1.963, 3.664, 1.032], [5.436, 2.038, 0.372], [1.583, 5.332, 8.743], [6.809, 5.488, 6.506], [9.298, 9.395, 7.021], [4.335, 4.718, 2.671], [8.327, 8.181, 10.002], [1.685, 6.21, 4.586]], "Mg": [[7.314, 9.709, 2.39], [4.368, 7.465, 3.439], [1.386, 0.401, 5.565], [8.31, 1.593, 0.454], [0.161, 6.293, 0.755], [7.275, 6.271, 3.221], [5.285, 7.476, 0.855], [4.322, 6.988, 6.414], [4.769, 9.928, 4.324], [6.862, 10.061, 8.832], [7.942, 1.587, 5.481]], "O": [[8.522, 4.767, 2.863], [6.742, 0.711, 4.143], [6.606, 1.59, 1.587], [10.298, 5.373, 9.33], [6.495, 8.305, 9.864], [9.83, 1.016, 9.554], [3.18, 5.863, 3.656], [1.854, 4.259, 7.38], [4.438, 3.538, 8.213], [2.984, 3.513, 2.508], [1.668, 9.741, 9.771], [0.616, 7.594, 3.899], [5.935, 9.943, 7.077], [3.389, 0.173, 5.59], [8.877, 0.799, 6.991], [8.305, 9.865, 0.644], [6.46, 1.772, 9.198], [3.378, 1.16, 8.1], [5.35, 8.125, 5.056], [6.308, 2.689, 6.253], [4.268, 1.136, 3.078], [6.425, 7.077, 7.238], [1.875, 2.262, 0.056], [8.43, 3.57, 0.184], [8.169, 8.014, 3.041], [5.021, 6.123, 9.592], [1.471, 1.575, 3.922], [3.078, 9.027, 3.083], [8.355, 8.549, 5.751], [4.941, 3.68, 0.741], [9.271, 3.033, 5.227], [4.169, 0.809, 0.439], [0.532, 4.492, 1.587], [2.387, 6.906, 6.011], [5.167, 5.229, 5.958], [8.011, 6.32, 9.751], [7.864, 5.644, 5.169], [3.795, 8.58, 0.469], [9.49, 3.476, 7.834], [5.439, 6.128, 2.377], [1.106, 1.978, 6.878], [5.503, 9.011, 2.384], [10.005, 8.092, 0.118], [8.404, 8.873, 8.372], [9.4, 2.008, 2.162], [0.466, 5.001, 5.098], [7.094, 4.597, 8.05], [1.733, 7.276, 1.339], [0.727, 9.178, 6.792], [3.641, 8.565, 7.58], [2.632, 4.821, 10.095], [5.418, 3.53, 3.661], [9.809, 10.205, 4.346], [3.448, 2.909, 5.484], [0.639, 9.921, 1.94], [1.907, 7.077, 8.727]]}}, "structure_relaxed_by_dft": {"cubic_cell_side_angstrom": 10.286, "positions_angstrom": {"Al": [[2.001, 8.054, 7.245], [3.024, 2.237, 3.784], [9.317, 8.469, 4.222], [4.136, 10.148, 7.1], [0.331, 3.629, 6.376], [5.906, 1.862, 3.141], [6.629, 8.541, 6.203], [9.265, 3.691, 1.702], [0.12, 0.923, 3.045], [8.712, 4.637, 9.106], [6.157, 3.026, 7.958], [6.487, 6.736, 8.968], [9.922, 1.77, 8.007], [2.859, 2.734, 7.242], [2.243, 8.075, 10.145], [9.103, 4.597, 4.484], [1.492, 8.457, 2.584], [5.053, 3.611, 5.393], [10.241, 9.858, 0.231], [2.683, 0.892, 9.717], [4.067, 9.811, 1.73], [4.302, 4.57, 9.675], [1.953, 3.657, 1.033], [5.425, 2.041, 0.376], [1.58, 5.323, 8.739], [6.813, 5.494, 6.496], [9.29, 9.384, 7.009], [4.339, 4.698, 2.648], [8.319, 8.173, 9.988], [1.699, 6.195, 4.579]], "Mg": [[7.305, 9.696, 2.391], [4.365, 7.447, 3.437], [1.381, 0.394, 5.549], [8.291, 1.586, 0.45], [0.138, 6.287, 0.768], [7.264, 6.259, 3.204], [5.271, 7.474, 0.853], [4.328, 6.98, 6.425], [4.756, 9.91, 4.317], [6.852, 10.051, 8.821], [7.917, 1.6, 5.487]], "O": [[8.509, 4.767, 2.851], [6.741, 0.703, 4.143], [6.592, 1.575, 1.585], [10.285, 5.368, 9.33], [6.484, 8.302, 9.854], [9.813, 1.022, 9.544], [3.186, 5.841, 3.645], [1.853, 4.253, 7.376], [4.435, 3.535, 8.211], [2.978, 3.499, 2.5], [1.664, 9.732, 9.748], [0.617, 7.576, 3.904], [5.931, 9.941, 7.064], [3.378, 0.166, 5.58], [8.867, 0.801, 6.981], [8.299, 9.849, 0.646], [6.451, 1.772, 9.19], [3.379, 1.167, 8.085], [5.346, 8.112, 5.054], [6.295, 2.69, 6.246], [4.266, 1.136, 3.081], [6.423, 7.076, 7.234], [1.875, 2.263, 0.042], [8.408, 3.56, 0.183], [8.166, 7.991, 3.018], [5.007, 6.122, 9.571], [1.464, 1.574, 3.916], [3.071, 9.014, 3.091], [8.346, 8.535, 5.739], [4.937, 3.688, 0.756], [9.255, 3.032, 5.213], [4.162, 0.809, 0.44], [0.52, 4.478, 1.585], [2.4, 6.904, 5.998], [5.174, 5.234, 5.945], [8.0, 6.316, 9.75], [7.87, 5.655, 5.161], [3.77, 8.564, 0.485], [9.48, 3.474, 7.823], [5.436, 6.117, 2.365], [1.106, 1.971, 6.866], [5.495, 9.0, 2.386], [10.006, 8.085, 0.097], [8.387, 8.86, 8.354], [9.372, 1.996, 2.164], [0.472, 4.998, 5.094], [7.091, 4.597, 8.039], [1.716, 7.259, 1.347], [0.729, 9.164, 6.789], [3.646, 8.562, 7.577], [2.625, 4.817, 10.095], [5.416, 3.524, 3.652], [9.816, 10.166, 4.336], [3.447, 2.905, 5.473], [0.641, 9.911, 1.933], [1.913, 7.063, 8.713]]}}, "run_times": ["melt and quench on the learned potential PET-MAD-S 1.6 (with VASP's single points, to correct its pressure), 6 runs (97 to 99 atoms): 4,698 to 5,526 s each on 4 vCPUs (AMD EPYC).", "r²SCAN+rVV10 relaxation in VASP, 6 runs (97 to 99 atoms): 175 to 290 s each on 16 vCPUs (AMD EPYC).", "r²SCAN response to a field in VASP, 4 runs (97 atoms): 629 to 926 s each on 16 vCPUs (AMD EPYC).", "r²SCAN+rVV10 force constants in VASP, 4 runs (97 atoms): 505 to 742 s each on 16 vCPUs (AMD EPYC).", "r²SCAN+rVV10 elastic constants in VASP, 6 runs (97 to 99 atoms): 502 to 2,207 s each on 16 vCPUs (AMD EPYC).", "HSE06 levels in VASP, 4 runs (97 atoms): 122 to 129 s each on 16 vCPUs (AMD EPYC).", "r²SCAN optical spectrum in VASP, 4 runs (97 atoms): 260 to 531 s each on 16 vCPUs (AMD EPYC, Intel Xeon)."]}